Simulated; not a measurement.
{"formula": "V4SbS8", "space_group": "F-43m", "property": "band gap", "method": {"name": "HSE06, without phonons or spin–orbit coupling", "program": "dft", "known_error": "In our tests HSE06 left no gap in two magnets that are measured to have one of about 1 eV or more."}, "notes": ["The calculation keeps the crystal's symmetry, so it could miss a gap that needs orbitals or charges to order, or atoms to pair.", "The remaining notes are on the crystal's structure and ground state.", "Without a U, r²SCAN can turn an insulating sulfide or selenide with moments into a metal, as r²SCAN did GaV₄S₈ in our tests, though most such metals had no gap in HSE06 either.", "r²SCAN can give a metal moments that are too large, or that the real one lacks, and can choose the wrong order."], "caution": "Some of these results are doubtful; see the notes after them.", "values": {"band_gap_eV": 0.0}, "structure": {"cell": {"a": 10.093}, "sites": [["V", "16e", 0.3901, 0.3901, 0.3901], ["Sb", "4a", 0, 0, 0], ["S", "16e", 0.1435, 0.1435, 0.1435], ["S", "16e", 0.6221, 0.6221, 0.6221]], "relaxed_in": "r²SCAN", "starting_structure": "a calculated one from the Alexandria database"}, "ground_state": {"method": "r²SCAN", "program": "dft", "energy_above_hull_meV_per_atom": 67, "band_gap_eV": 0.0, "band_gap_with_spin_orbit_eV": 0.0, "magnetic_order": "ferromagnetic"}, "notes_on_the_results": {"notes": ["Neither spin has a gap at the Fermi level in HSE06.", "HSE06's state is the lower of two that were found with the d or f orbitals filled differently, by 18 meV per atom."]}, "run_times": {"this_property": ["HSE06 single point with band energies, 2 runs (13 atoms, 4×4×4 k-mesh, bands at 4 k-points, spin-polarised): 51 s to 3.3 min each on 16 vCPUs.", "PBEsol+U single point, 2 runs (13 atoms, 2×2×2 k-mesh, spin-polarised): 10 to 15 s each on 4 vCPUs (Intel Xeon).", "PBEsol+U search for the lowest filling of the orbitals (13 atoms, 2×2×2 k-mesh, spin-polarised, light settings): 3.0 min on 4 vCPUs (Intel Xeon).", "PBEsol+U single point, 2 runs (13 atoms, 2×2×2 k-mesh, spin-polarised): 14 to 28 s each on 4 vCPUs (Intel Xeon).", "Together these used 83 vCPU-minutes."]}}